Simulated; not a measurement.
{"property": "formation energy and charge levels of a defect in a 2D semiconductor or insulator", "host": "monolayer HfSe₂ (1T)", "formula": "HfSe2", "defect": "Cl on a site of Se", "symbol": "Cl_Se", "series": ["Atoms on a site of Se, in monolayer HfSe₂, with what is put in changing", "Monolayers with Cl on the site of an anion, with the host changing"], "method": "Plane-wave PAW DFT in our DFT code, on a free-standing monolayer that repeats only in its plane, with no symmetry and no vibrations. r²SCAN+rVV10 made 42 rough relaxations in a cell of 36 sites at one k-point, from different sites, remade bonds, random moves and net spins, and from the lowest neutral shapes among 120 relaxations in the learned potential PET-MAD and in another. r²SCAN+rVV10 relaxed the lowest few at each charge in the main cell of 108 sites at Γ, and HSE06, which has no dispersion here, relaxed the lowest few of those, and each charge's shape at the next. r²SCAN+rVV10 also tried HSE06's lowest. rev-vdW-DF2 relaxed only r²SCAN+rVV10's lowest, or failing that HSE06's. Each of these three functionals has its own lattice, which is held. Forces were brought under 0.025 eV/Å. The charges from −2 to +2 were tried. The screened hybrid is a single point on HSE06's structure. It is r²SCAN with a share of exact exchange that follows the sheet's calculated screening, from 8% at short range to 100% at long range. Spin–orbit coupling is only in the values that name it, which are single points with any moment along the normal. Each listed charge's lowest state in the main cell was tested by our DFT code's search for lower electronic states. A charged cell is corrected to a lone defect by our own form of the dielectric-slab correction (after Komsa and others, Phys. Rev. X 4, 031044), with r²SCAN+rVV10's static polarisabilities and the far atoms' potentials.", "lab_check_and_known_error": "This kind missed its lab check for levels, sites and ionisation energies, and passed it for the type of doping. The levels were measured by tunnelling in Mo and W dichalcogenides on substrates, while these sheets are free, and are themselves uncertain by 0.1 to 0.35 eV. With spin–orbit shifts added, HSE06's one-electron levels missed 21 measured depths by 0.30 eV on average (14% of the gap, against a mark of 10%), mostly by being shallower, and ordered 87% of clearly different pairs rightly. Its charge transition levels missed 12 by 0.29 eV (15%), the screened hybrid's by 0.27 (14%), and both ordered only 55% rightly. HSE06 had the measured type of doping in 24 of 26 cases, and the site, shape or spin in 10 of 14, some of them measured on thicker crystals, and two hosts' ionisation energies missed by 3% on average. Before doubtful measurements were set aside those were 25 of 29, 10 of 15 and, for three hosts, 6%. No formation energy was checked against a measurement. In r²SCAN+rVV10, and mostly in Mo and W dichalcogenides, a cell about twice as large moved formation energies and levels by 0.02 eV on average (under 1% of the mean energy or gap), though a shallow carrier's can move by 0.2. In that functional VASP repeated 49 formation energies to 0.02 eV on average (0.7% of their mean size), and 99 levels to under 0.01 eV (0.3% of the gap). In 59 cases from across this kind, a search with three times the starts found an HSE06 state that was over 0.1 eV lower (4% of a typical gap) at 10 of 195 charges, by up to 0.85 eV, though at none in a Mo or W dichalcogenide.", "definitions": "A defect counts as named while its guests stay near their sites and no other atom leaves its own by most of a bond. Other defects of the same atoms, such as swaps, weren't searched in full. Charge transition levels are thermodynamic, between the lowest shapes and spins found at each charge, and include the weakly screened energy of charging a sheet in vacuum. Of the band gaps, only the screened hybrid's and G₀W₀'s have that energy too, so a level just beyond another method's edge (a negative depth) can be inside a free sheet's gap. The screened hybrid's depths can be a few tenths of an eV too large, as its gap is mostly wider than G₀W₀'s and lacks spin–orbit coupling. A substrate or a dielectric would narrow the gap, and make donors and acceptors shallower. A carrier spreads over the cell if its mean weight on the outer half of the atoms is over 60% of that on all. A charge that is only such a carrier isn't counted, and a method that doesn't hold a charge has no value for its levels. A defect that is positive at mid-gap acts as a donor, and one that is negative as an acceptor, while a neutral one may still be a deep trap. There two charges are given where a level lies within 0.1 eV, and a neutral defect's spread carrier counts as given up. The screening length is 2π times the in-plane polarisability. One-electron levels are Kohn–Sham eigenvalues above that method's valence band, aligned by the far atoms with no charge correction. They're among the ten bands on either side of the last filled one, less those that spread over the cell. Without spin or spin–orbit coupling each holds two electrons. HSE06's solid reservoirs have r²SCAN+rVV10's cells, which are scaled to its own minimum unless they hold layers, chains or molecules. In a limit that is rich in one of the host's elements, the monolayer sets the other's, and no further compound is considered. A method in which the monolayer is unstable against its elements has no such limits. Heights count from the bent sheet, and nearest atoms are in Å from the defect's middle, with z along the normal. Moments are Hirshfeld's. A small v is a vacancy.", "notes": ["At the charge +2, r²SCAN+rVV10 didn't hold a further hole at the defect.", "At the charge -1, r²SCAN+rVV10 didn't hold a further electron at the defect.", "At the charge -2, r²SCAN+rVV10 didn't hold a further electron at the defect."], "host_values": {"lattice_constants_Å": {"HSE06": [3.771], "r²SCAN+rVV10": [3.755], "rev-vdW-DF2": [3.75]}, "bonds_in_HSE06_Å": {"Hf–Se": [2.68]}, "band_gap_eV": {"HSE06": 1.36, "screened hybrid": 2.06, "r²SCAN+rVV10": 0.95, "rev-vdW-DF2": 0.57, "r²SCAN+rVV10 with spin–orbit coupling": 0.78, "G₀W₀ from r²SCAN, on HSE06's structure": 2.03}, "valence_band_from_the_vacuum_eV": {"HSE06": -6.14, "screened hybrid": -6.49, "r²SCAN+rVV10": -5.9, "rev-vdW-DF2": -5.69, "r²SCAN+rVV10 with spin–orbit coupling": -5.71}, "static_screening_length_in_r²SCAN+rVV10_Å": 133.8, "formation_energy_eV_per_formula_unit": {"HSE06": -4.65, "r²SCAN+rVV10": -4.4, "rev-vdW-DF2": -3.82}}, "formation_energy_when_neutral_eV": {"caution": "Some of these results are doubtful; see the notes after them.", "from Cl₂ gas and solid Se (P3_121)": {"HSE06": -0.13, "r²SCAN+rVV10": -0.57, "rev-vdW-DF2": -0.75}, "on the two limits": "They are lower bounds, since a guest's own compounds with the host's elements may form first, which can raise them by several eV.", "Hf-rich, with Cl from Cl₂ gas": {"HSE06": -2.46, "r²SCAN+rVV10": -2.77, "rev-vdW-DF2": -2.67}, "Se-rich, with Cl from Cl₂ gas": {"HSE06": -0.13, "r²SCAN+rVV10": -0.57, "rev-vdW-DF2": -0.75}, "notes_on_the_results": {"caution": ["A carrier spreads over the cell, so this value depends on the cell's size. In r²SCAN+rVV10 it moves by +0.12 eV from Γ to the zone's boundary."]}}, "charge_with_the_Fermi_level_at_mid_gap": {"HSE06": "+1", "screened hybrid": "+1", "r²SCAN+rVV10": "+1", "rev-vdW-DF2": "+1"}, "charges_stable_within_the_gap": {"HSE06": [1, 0], "screened hybrid": [1, 0]}, "charge_transition_levels": [{"transition": "(+1/0)", "caution": "Some of these results are doubtful; see the notes after them.", "from_the_vacuum_eV": {"HSE06": -5.0, "screened hybrid": -5.0, "r²SCAN+rVV10": -5.14, "rev-vdW-DF2": -5.31, "r²SCAN+rVV10 with spin–orbit coupling": -5.12}, "above_the_valence_band_eV": {"HSE06": 1.14, "screened hybrid": 1.49, "r²SCAN+rVV10": 0.76, "rev-vdW-DF2": 0.38, "r²SCAN+rVV10 with spin–orbit coupling": 0.59}, "below_the_conduction_band_eV": {"HSE06": 0.23, "screened hybrid": 0.56, "r²SCAN+rVV10": 0.19, "rev-vdW-DF2": 0.19, "r²SCAN+rVV10 with spin–orbit coupling": 0.19}, "notes_on_the_results": {"caution": ["A carrier spreads over the cell, so this is a shallow, band-like level whose depth is mostly set by the cell's size, above all in the screened hybrid. In r²SCAN+rVV10 it moves by +0.06 eV from Γ to the zone's boundary."]}}], "agreement_of_the_methods": "HSE06, r²SCAN+rVV10 and rev-vdW-DF2 agree on the sign of the formation energy from the elements, and span 0.62 eV, or 83% of the largest. HSE06, screened hybrid, r²SCAN+rVV10 and rev-vdW-DF2 agree on its charge at mid-gap. From the vacuum, the 4 functionals' (+1/0) levels span 0.31 eV, or 23% of HSE06's gap.", "states": [{"charge": 1, "method": "HSE06", "net_spin_μB": 0, "structure": "One Cl lies 0.21 Å inwards from a site of Se, with 3 Hf at 2.73 Å.", "Bader_charges_e": ["Cl -0.75"], "one_electron_levels_in_the_gap_eV": {"HSE06": [], "r²SCAN+rVV10 with spin–orbit coupling": []}, "charge_correction_eV": 0.44, "nearest_atoms": ["Cl 0.00 0.00 1.26", "Hf 0.00 -2.30 -0.19", "Hf 2.00 1.15 -0.19", "Hf -2.00 1.15 -0.19", "Se 0.00 2.17 -1.65", "Se 1.88 -1.09 -1.65", "Se -1.88 -1.09 -1.65", "Se -1.87 3.21 1.47", "Se 1.84 -3.22 1.47", "Se -1.84 -3.22 1.47", "Se 3.71 0.01 1.47", "Se 1.87 3.21 1.47", "Se -3.71 0.01 1.47"]}, {"charge": 0, "method": "HSE06", "net_spin_μB": 1, "structure": "One Cl lies 0.20 Å inwards from a site of Se, with 3 Hf at 2.73 Å.", "Bader_charges_e": ["Cl -0.75"], "electrons_spread_over_the_cell": 1, "one_electron_levels_in_the_gap_eV": {"HSE06": [], "r²SCAN+rVV10 with spin–orbit coupling": []}, "nearest_atoms": ["Cl 0.00 0.00 1.27", "Hf 0.00 -2.30 -0.18", "Hf 2.00 1.15 -0.18", "Hf -2.00 1.15 -0.18", "Se 1.88 -1.09 -1.64", "Se -1.88 -1.09 -1.64", "Se 0.00 2.17 -1.64", "Se -1.87 3.21 1.48", "Se 1.87 3.21 1.48", "Se -3.72 0.01 1.48", "Se 1.85 -3.23 1.48", "Se 3.72 0.02 1.48", "Se -1.85 -3.23 1.48"]}], "run_times": ["r²SCAN+rVV10 single point in our DFT code (36 atoms): 17 s on 4 vCPUs (AMD EPYC).", "r²SCAN+rVV10 rough relaxations of the search, up to eight in turn, in our DFT code, 12 runs (36 atoms): 37 to 924 s each on 4 vCPUs (AMD EPYC, Intel Xeon).", "relaxations with a learned potential, and not DFT (36 atoms): 9 s on one shared H100.", "relaxations with the learned potential PET-MAD, and not DFT (36 atoms): 80 s on 16 vCPUs (AMD EPYC).", "r²SCAN+rVV10 single point in our DFT code, 4 runs (108 atoms): 53 to 180 s each on 16 vCPUs (AMD EPYC, Intel Xeon).", "r²SCAN+rVV10 relaxation in our DFT code, 5 runs (108 atoms): 144 to 424 s each on 16 vCPUs (AMD EPYC).", "HSE06 single point in our DFT code (108 atoms): 14 s on one H200.", "HSE06 relaxation in our DFT code, 2 runs (108 atoms): 15 to 21 s each on one H200.", "HSE06 search for a lower electronic state in our DFT code, 2 runs (108 atoms): 60 to 73 s each on one H200.", "r²SCAN+rVV10 search for a lower electronic state in our DFT code, 2 runs (108 atoms): 279 to 345 s each on 16 vCPUs (AMD EPYC).", "screened hybrid single point in our DFT code (108 atoms): 35 s on one H200.", "screened hybrid single point with a search for a lower electronic state in our DFT code, 2 runs (108 atoms): 65 to 186 s each on one H200.", "rev-vdW-DF2 single point in our DFT code (108 atoms): 38 s on 16 vCPUs (AMD EPYC).", "rev-vdW-DF2 relaxation with a search for a lower electronic state in our DFT code, 2 runs (108 atoms): 136 to 353 s each on 16 vCPUs (AMD EPYC).", "r²SCAN+rVV10 spin–orbit single point in our DFT code (108 atoms): 21 s on one H100.", "r²SCAN+rVV10 spin–orbit single point with a search for a lower electronic state in our DFT code, 2 runs (108 atoms): 39 to 42 s each on one H200."]}